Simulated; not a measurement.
{"material": "amorphous SiO₂/largely crystalline HfO₂ with an oxide layer of 50% B and 50% Sc", "family": "dipole layers between amorphous silica and largely crystalline hafnia", "design": {"dopant": "B", "codopant": "Sc", "share": 50}, "added_cations_1e14_per_cm2": {"B": 3.63, "Sc": 3.63}, "method": "Learned potentials made this structure. NEP89 quenched the two films, and PET-MAD relaxed them, and then, with every mass set to 25 u, melted the middle of the stack at 5000 K, held it at 3200 K for 4.5 ps, cooled it to 1400 K in 9 ps and then to 100 K, and relaxed it. r²SCAN at 500 eV (PAW, Γ point, dipole correction) then relaxed it for up to 12 steps, towards 0.12 eV/Å. Atoms tagged 0 stayed where the potentials put them, and those tagged 2 moved as one body. The undoped stacks' and crystalline oxides' values were calculated beforehand in the DFT code, with the same PAW files. A threshold shift is the vacuum step of a blank, which is the same stack with a layer of HfO₂, less this stack's.", "check_against_measurements": "This method missed its check: for six elements, differences between mean shifts were 0.32 V off, where 0.25 was allowed and predicting no change gives 0.44. That supports a large change's direction, and not its size. The other quantities are unchecked. No measured shift was compared for B. Measured with Sc alone, in other stacks: −0.05 V for a whole film of its oxide, with fixed charge taken out (Adachi et al., ECS Transactions 11(4), 157, 2007).", "limits": "There is no silicon channel, gate metal or fixed charge, and the layer was put at the interface by hand. The potentials have no explicit long-range electrostatics. PET-MAD's energies favour large dipoles more than r²SCAN's do, so it probably exaggerates differences between layers. The slab's free faces can set its gap. The melt's height is fixed by an assumed volume for each oxide, which the added thickness mostly repeats.", "note": "This is one small glass. Its step scatters from glass to glass by 0.6 to 1.2 V, depending on the layer, so only the mean of many is a prediction. A state's shares are as the DFT code divides it among the atoms, and another division would give other shares.", "zero_of_the_shifts": "The blank only adds HfO₂ to HfO₂, which should shift nothing, yet its vacuum step lies 0.26 ± 0.05 V from that of the stack with no layer, for an unknown cause. So the zero of these shifts is unsure by about that much, and those from the blank were mostly more negative than the measured ones. This layer's mean shift is negative from the blank and positive from the stack with no layer, so the calculation doesn't show which way it moves a threshold.", "threshold_shift_of_all_cells_V": {"mean": -0.208, "standard_error": 0.075, "cells": 126, "mean_from_the_stack_with_no_layer": 0.061}, "r2SCAN": {"vacuum_step_hafnia_less_silica_eV": -1.908, "slab_gap_eV": 3.974, "highest_filled_state_shares": {"O": 0.93, "Si": 0.0, "Hf": 0.01, "Sc": 0.03, "B": 0.02}, "lowest_empty_state_shares": {"O": 0.37, "Si": 0.0, "Hf": 0.48, "Sc": 0.15, "B": 0.0}, "threshold_shift_V": 1.14, "largest_force_left_eV_per_angstrom": 0.081, "dopants": {"B": {"effective_coordination_number": 3.4, "oxygen_bond_angstrom": 1.415, "share_of_its_oxygens_on_Si": 0.46, "share_of_its_oxygens_on_Hf": 0.38}, "Sc": {"effective_coordination_number": 4.6, "oxygen_bond_angstrom": 2.061, "share_of_its_oxygens_on_Si": 0.43, "share_of_its_oxygens_on_Hf": 0.67}}, "Si_O_Si_bridges": 41, "oxygens_on_one_Si": 14, "O_O_bonds": 0}, "structure_from_the_learned_potentials": {"cell_angstrom": [10.5, 10.5, 29.0], "elements": "O Si Si O O Si Si O O Si O O O O O O Si Si O O O O O Si O O O O O Si O O Si Si Si O O O O O Si O Si O O Si O Si O O O O O O Si Si Si O Si O Si O O O O O Si Si Si O O O O O Hf O O O O O Hf O Hf O Hf O O O O Hf O O O O O Hf O Hf Hf O Hf O O Hf Hf O O O O Hf O O Hf O O Hf Hf O Hf Hf O Hf Hf O O O Hf O O O O Hf O Hf O O Hf Hf O O O O O O O O Sc B O O O O O B O Sc O Sc O B O Sc B O", "tags": "10001001011011011111001100001111101001110010110010011001110010110010011122221221212122121122222112222121121211221221121211111121211221122211111111111111111111111111", "positions_angstrom": [[0.2, 3.437, 10.468], [0.858, 0.258, 6.683], [0.683, 7.931, 6.336], [0.767, 7.976, 7.966], [4.466, 1.25, 14.938], [5.648, 7.048, 6.59], [1.409, 3.101, 6.748], [4.519, 4.798, 12.158], [6.904, 7.275, 5.538], [3.297, 3.75, 12.136], [2.317, 7.832, 14.391], [8.52, 2.298, 8.211], [3.928, 2.334, 12.615], [6.001, 10.072, 12.147], [2.857, 6.079, 8.055], [1.9, 1.604, 13.964], [0.63, 4.269, 13.92], [3.483, 1.227, 13.671], [8.994, 5.29, 11.6], [2.088, 8.264, 9.841], [10.346, 3.455, 6.49], [1.143, 9.414, 5.802], [2.031, 4.257, 13.077], [1.078, 0.686, 14.98], [4.306, 6.373, 5.934], [8.108, 4.556, 6.989], [7.948, 8.412, 7.622], [8.141, 2.042, 5.738], [8.346, 10.22, 11.097], [7.599, 2.56, 9.583], [8.203, 7.522, 14.046], [0.002, 5.817, 14.097], [4.982, 6.252, 11.588], [8.178, 8.204, 6.002], [6.752, 10.435, 10.795], [1.36, 10.481, 8.206], [1.685, 6.778, 5.808], [2.84, 3.441, 10.613], [6.356, 9.354, 9.623], [3.296, 8.356, 19.894], [8.206, 0.493, 6.291], [6.148, 6.028, 7.738], [9.535, 3.755, 11.527], [6.993, 0.261, 7.386], [10.043, 3.43, 13.043], [3.214, 9.111, 14.505], [1.627, 2.932, 8.336], [8.802, 3.104, 6.814], [8.703, 7.868, 11.075], [5.395, 8.51, 7.319], [6.852, 3.969, 9.24], [8.376, 2.779, 10.995], [3.969, 6.583, 10.364], [9.749, 0.4, 6.806], [2.838, 5.842, 6.461], [1.56, 3.872, 9.735], [8.135, 6.382, 10.763], [6.553, 6.248, 11.08], [6.639, 9.308, 8.055], [1.596, 1.596, 6.115], [9.035, 6.301, 14.793], [2.412, 4.269, 6.176], [4.961, 7.306, 12.785], [6.585, 1.369, 10.02], [9.667, 7.594, 5.812], [8.064, 9.692, 5.297], [2.574, 6.704, 9.545], [0.899, 9.18, 9.057], [7.376, 5.182, 8.307], [8.386, 6.074, 9.189], [1.437, 8.331, 17.006], [1.488, 5.518, 9.925], [4.599, 6.56, 21.892], [4.269, 8.309, 23.703], [3.121, 10.06, 23.277], [7.078, 4.81, 23.657], [8.838, 3.145, 17.799], [9.522, 8.313, 23.7], [7.121, 10.063, 21.697], [9.274, 9.703, 17.119], [0.457, 1.31, 22.171], [0.852, 6.166, 17.928], [5.714, 4.809, 22.178], [8.495, 4.683, 19.918], [3.124, 3.06, 23.275], [1.826, 4.815, 23.653], [4.798, 4.219, 16.388], [7.127, 6.554, 21.695], [2.718, 3.04, 16.347], [7.212, 10.09, 19.57], [4.597, 3.06, 21.884], [4.595, 10.063, 21.892], [9.848, 6.564, 21.887], [1.824, 1.31, 23.643], [9.522, 4.815, 23.703], [10.071, 8.033, 18.115], [1.201, 10.405, 17.956], [8.377, 6.56, 23.28], [5.712, 1.312, 22.182], [9.52, 1.306, 23.699], [8.375, 3.061, 23.285], [8.55, 1.078, 19.302], [1.871, 3.064, 21.691], [2.132, 2.941, 19.642], [4.907, 5.0, 18.306], [7.127, 3.061, 21.699], [3.375, 9.662, 17.696], [9.847, 3.064, 21.895], [0.712, 1.34, 19.994], [5.824, 0.273, 15.993], [9.841, 10.06, 21.882], [7.08, 8.31, 23.649], [9.956, 4.709, 18.502], [1.871, 10.057, 21.69], [1.876, 6.56, 21.69], [7.467, 2.865, 19.596], [7.427, 6.556, 19.611], [4.266, 1.315, 23.703], [4.721, 8.271, 18.427], [3.124, 6.559, 23.278], [0.627, 3.914, 15.517], [2.325, 10.202, 19.632], [2.135, 6.548, 19.512], [6.108, 6.667, 18.05], [0.754, 4.766, 20.078], [9.785, 7.349, 15.901], [0.462, 4.814, 22.176], [4.733, 9.004, 15.096], [1.828, 8.312, 23.647], [3.318, 1.384, 19.594], [0.717, 8.155, 19.842], [8.375, 10.059, 23.279], [7.078, 1.314, 23.658], [9.017, 9.183, 15.224], [5.976, 8.329, 20.06], [4.268, 4.806, 23.698], [0.461, 8.314, 22.172], [5.71, 8.311, 22.179], [8.859, 6.38, 18.133], [6.146, 1.303, 20.102], [5.93, 5.022, 20.092], [2.862, 5.316, 15.611], [0.607, 1.664, 16.174], [8.489, 8.453, 19.48], [8.184, 5.085, 15.362], [3.251, 4.602, 19.424], [1.51, 6.664, 15.753], [9.081, 9.14, 10.744], [10.374, 10.32, 14.382], [7.081, 1.728, 16.005], [0.926, 3.169, 17.915], [2.233, 10.128, 15.631], [7.182, 9.796, 14.899], [3.453, 4.193, 16.04], [6.079, 9.84, 17.844], [6.166, 8.613, 13.47], [3.583, 6.647, 18.035], [7.209, 3.578, 16.361], [10.22, 9.442, 10.066], [2.06, 9.585, 17.084], [6.296, 3.461, 18.148], [10.142, 1.287, 18.082], [1.298, 3.004, 16.414], [3.296, 10.144, 13.246]]}, "structure_after_r2SCAN": {"cell_angstrom": [10.5, 10.5, 29.0], "elements": "O Si Si O O Si Si O O Si O O O O O O Si Si O O O O O Si O O O O O Si O O Si Si Si O O O O O Si O Si O O Si O Si O O O O O O Si Si Si O Si O Si O O O O O Si Si Si O O O O O Hf O O O O O Hf O Hf O Hf O O O O Hf O O O O O Hf O Hf Hf O Hf O O Hf Hf O O O O Hf O O Hf O O Hf Hf O Hf Hf O Hf Hf O O O Hf O O O O Hf O Hf O O Hf Hf O O O O O O O O Sc B O O O O O B O Sc O Sc O B O Sc B O", "tags": "10001001011011011111001100001111101001110010110010011001110010110010011122221221212122121122222112222121121211221221121211111121211221122211111111111111111111111111", "positions_angstrom": [[0.205, 3.475, 10.439], [0.858, 0.258, 6.683], [0.683, 7.931, 6.336], [0.767, 7.976, 7.966], [4.577, 1.3, 14.827], [5.648, 7.048, 6.59], [1.409, 3.101, 6.748], [4.564, 4.859, 12.106], [6.904, 7.275, 5.538], [3.372, 3.787, 12.061], [2.405, 7.908, 14.254], [8.52, 2.298, 8.211], [4.062, 2.39, 12.51], [6.051, 10.116, 12.156], [2.857, 6.079, 8.055], [2.029, 1.663, 13.836], [0.717, 4.33, 13.839], [3.611, 1.274, 13.55], [9.003, 5.32, 11.596], [2.096, 8.282, 9.835], [10.346, 3.455, 6.49], [1.143, 9.414, 5.802], [2.108, 4.284, 13.0], [1.203, 0.763, 14.859], [4.306, 6.373, 5.934], [8.108, 4.556, 6.989], [7.948, 8.412, 7.622], [8.141, 2.042, 5.738], [8.361, 10.252, 11.06], [7.611, 2.573, 9.585], [8.324, 7.587, 13.958], [0.124, 5.888, 13.976], [5.011, 6.315, 11.544], [8.178, 8.204, 6.002], [6.765, 10.464, 10.781], [1.36, 10.481, 8.206], [1.685, 6.778, 5.808], [2.872, 3.462, 10.56], [6.366, 9.369, 9.624], [3.492, 8.455, 19.766], [8.206, 0.493, 6.291], [6.148, 6.028, 7.738], [9.553, 3.784, 11.511], [6.993, 0.261, 7.386], [10.099, 3.472, 13.02], [3.325, 9.169, 14.373], [1.627, 2.932, 8.336], [8.802, 3.104, 6.814], [8.679, 7.896, 11.057], [5.395, 8.51, 7.319], [6.852, 3.969, 9.24], [8.389, 2.806, 10.997], [3.992, 6.638, 10.331], [9.749, 0.4, 6.806], [2.838, 5.842, 6.461], [1.573, 3.894, 9.715], [8.153, 6.401, 10.735], [6.572, 6.274, 11.029], [6.639, 9.308, 8.055], [1.596, 1.596, 6.115], [9.183, 6.389, 14.693], [2.412, 4.269, 6.176], [5.012, 7.372, 12.739], [6.586, 1.395, 10.018], [9.667, 7.594, 5.812], [8.064, 9.692, 5.297], [2.583, 6.728, 9.536], [0.899, 9.18, 9.057], [7.376, 5.182, 8.307], [8.41, 6.068, 9.17], [1.636, 8.4, 16.914], [1.506, 5.54, 9.934], [4.818, 6.649, 21.761], [4.488, 8.398, 23.572], [3.339, 10.149, 23.146], [7.297, 4.899, 23.526], [9.007, 3.22, 17.671], [9.741, 8.402, 23.569], [7.34, 10.152, 21.566], [9.455, 9.797, 16.987], [0.676, 1.399, 22.04], [1.034, 6.244, 17.793], [5.932, 4.898, 22.048], [8.693, 4.767, 19.788], [3.342, 3.149, 23.144], [2.045, 4.904, 23.522], [4.962, 4.306, 16.268], [7.345, 6.643, 21.564], [2.875, 3.134, 16.222], [7.402, 10.179, 19.44], [4.816, 3.149, 21.753], [4.814, 10.152, 21.762], [10.067, 6.653, 21.756], [2.043, 1.399, 23.512], [9.74, 4.904, 23.572], [10.257, 8.132, 17.99], [1.374, 10.486, 17.832], [8.596, 6.649, 23.149], [5.93, 1.401, 22.051], [9.738, 1.395, 23.568], [8.594, 3.15, 23.154], [8.733, 1.158, 19.163], [2.09, 3.153, 21.56], [2.322, 3.03, 19.511], [5.094, 5.092, 18.175], [7.346, 3.15, 21.568], [3.56, 9.762, 17.547], [10.066, 3.153, 21.764], [0.909, 1.433, 19.869], [5.931, 0.333, 15.889], [10.06, 10.149, 21.751], [7.299, 8.399, 23.518], [10.129, 4.795, 18.364], [2.09, 10.146, 21.559], [2.094, 6.649, 21.56], [7.656, 2.954, 19.457], [7.617, 6.653, 19.476], [4.485, 1.404, 23.572], [4.901, 8.358, 18.3], [3.342, 6.648, 23.147], [0.76, 4.024, 15.447], [2.514, 10.297, 19.492], [2.319, 6.632, 19.371], [6.295, 6.758, 17.922], [0.946, 4.857, 19.942], [9.958, 7.441, 15.778], [0.681, 4.903, 22.045], [4.828, 9.053, 15.003], [2.047, 8.401, 23.516], [3.507, 1.477, 19.456], [0.911, 8.238, 19.72], [8.594, 10.148, 23.148], [7.296, 1.403, 23.527], [9.145, 9.267, 15.113], [6.174, 8.413, 19.931], [4.487, 4.895, 23.567], [0.68, 8.403, 22.041], [5.928, 8.4, 22.048], [9.052, 6.478, 18.021], [6.345, 1.397, 19.972], [6.13, 5.11, 19.956], [3.034, 5.406, 15.472], [0.762, 1.756, 16.052], [8.683, 8.552, 19.35], [8.355, 5.179, 15.301], [3.446, 4.683, 19.292], [1.662, 6.74, 15.641], [9.082, 9.159, 10.725], [10.48, 10.42, 14.27], [7.191, 1.784, 15.893], [1.103, 3.248, 17.797], [2.349, 10.195, 15.503], [7.292, 9.832, 14.835], [3.612, 4.284, 15.914], [6.253, 9.924, 17.736], [6.287, 8.623, 13.419], [3.767, 6.735, 17.918], [7.364, 3.633, 16.231], [10.233, 9.435, 10.072], [2.231, 9.668, 16.959], [6.474, 3.548, 18.022], [10.322, 1.369, 17.955], [1.455, 3.095, 16.307], [3.406, 10.198, 13.12]]}, "run_times": ["melt and quench of 2 cells with the learned potential PET-MAD, 64 runs (164 atoms): 2,344 to 6,112 s each on 4 vCPUs (AMD EPYC, Intel Xeon).", "r²SCAN relaxation, 128 runs (164 atoms): 100 to 1,274 s each on 16 vCPUs (AMD EPYC, Intel Xeon).", "HSE06 single point, 4 runs (164 atoms): 484 to 896 s each on 16 vCPUs (AMD EPYC, Intel Xeon)."]}